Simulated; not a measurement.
{"formula": "Ba2BiCmO6", "space_group": "P2_1/c", "property": "band gap", "method": {"name": "HSE06, without phonons or spin–orbit coupling", "program": "dft", "known_error": "We have no test on such magnets, and in our tests on four magnetic dioxides of actinides HSE06 missed the measured gap by 0.3 eV on average."}, "notes": ["Whether the gap is direct is judged in the zone of the magnetic cell, which is twice as large as the crystal's primitive cell and folds its bands.", "Spin–orbit coupling, which is left out, may narrow this gap.", "In our tests on 266 insulators with bismuth, it took 0.45 eV off the gap in the median, and up to 1.7.", "HSE06 with spin–orbit coupling isn't set up here for magnets.", "The remaining notes are on the crystal's structure and ground state.", "Nearly all the compounds of Cm from which the hull is built are copies of like elements' compounds, so a missing competing phase is likelier than usual.", "The ground state's band edges weren't searched for again with spin–orbit coupling, so its gap with that may be too wide. The ground state's two gaps alone don't show whether spin–orbit coupling has inverted the bands.", "r²SCAN can choose the wrong magnetic order, or give one to a crystal that really has none."], "values": {"band_gap_eV": 2.2, "gap_type": "indirect", "least_direct_gap_eV": 2.62, "band_gap_with_spin_orbit_eV": null}, "structure": {"cell": {"a": 6.189, "b": 6.148, "c": 10.637, "beta": 125.28}, "sites": [["Ba", "4e", 0.2435, 0.0096, 0.7488], ["Bi", "2a", 0, 0, 0], ["Cm", "2d", 0.5, 0, 0.5], ["O", "4e", 0.1895, 0.2453, 0.464], ["O", "4e", 0.2155, 0.7285, 0.4641], ["O", "4e", 0.3058, 0.006, 0.2392]], "relaxed_in": "r²SCAN", "starting_structure": "a guess, made by putting other elements into another crystal's structure, with its cell estimated from like compounds, by learned potentials and a fit to DFT's volumes"}, "ground_state": {"method": "r²SCAN", "program": "dft", "energy_above_hull_meV_per_atom": 0, "band_gap_eV": 1.08, "band_gap_with_spin_orbit_eV": 0.81, "magnetic_order": "antiferromagnetic"}, "run_times": {"this_property": ["HSE06 single point with band energies (40 atoms, 16 k-points, bands at 4 k-points, spin-polarised): 39 min on 32 vCPUs (Intel Xeon)."]}}